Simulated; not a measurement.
{"formula": "YCo2Ge2", "space_group": "I4/mmm", "property": "magnetocrystalline anisotropy and orbital moments", "method": {"name": "r²SCAN with spin–orbit coupling, in the projected form, by second variation, summed by tetrahedra", "program": "dft", "known_error": "On 20 ferromagnetic metals in our tests, given their measured structures and orders, it had the measured easy direction for 16 and the anisotropy constant within a factor of two for 10, but another order can reverse its sign. r²SCAN has no unique form for spins that can tilt. On 60 random magnets with small cells, in the DFT code but with smearing, older PAW data and coarser k-meshes, the spin–orbit part in its multicollinear form, which we trust less, differed from the projected form's by a median of 21%, and had the other sign for 6. In the projected form, second variation came within 10% of self-consistent runs for 56 of the 58 of those that had both."}, "notes": ["In the calculated order, spins are opposed in half of the Co–Co pairs at 2.83 Å and in all at 4.00 Å. The real crystal's pattern can be another.", "The anisotropy is for 0 K, and includes the dipolar energy. We haven't tested the orbital moments against measurements.", "The remaining notes are on the crystal's structure and ground state.", "r²SCAN can give a metal moments that are too large, or that the real one lacks, and can choose the wrong order."], "caution": "The crystal's structure or ground state is in some doubt; see the notes after the results.", "structure": {"cell": {"a": 4.003, "c": 9.854}, "sites": [["Y", "2a", 0, 0, 0], ["Co", "4d", 0, 0.5, 0.25], ["Ge", "4e", 0, 0, 0.3693]], "relaxed_in": "r²SCAN", "starting_structure": "a calculated one from the Materials Project"}, "values": {"anisotropy_constant_MJ_per_m3": 0.54, "anisotropy_energy_meV_per_magnetic_atom": 0.13, "easy_axis": "[1 −1 0]", "hard_axis": "c", "direction_is_clear_of_the_k_point_error": true, "orbital_moments_μB": {"spins along [1 −1 0]": {"Co": 0.058}, "spins along [110]": {"Co": 0.039}}}, "ground_state": {"method": "r²SCAN", "program": "dft", "energy_above_hull_meV_per_atom": 0, "magnetic_order": "antiferromagnetic"}, "notes_on_the_results": {"notes": ["Spin–orbit coupling is added to the collinear state by second variation. In r²SCAN the spin moments within atomic spheres are Co ±0.94 μB.", "The easiest direction is [1 −1 0]. Spins along [110] cost 0.132 meV per magnetic atom more, and along c, the hardest, 0.163. The barrier between the first two is K = 0.54 MJ/m³, to within about 0.02 from the k-points and how they are summed. The order has less symmetry than the crystal, and this is for the domain whose spins are reversed by the shortest step along [1 −1 1] and kept by that along [111].", "In meV per magnetic atom, the energy along [110] less that along [1 −1 0] is made of +0.121 from spin–orbit coupling in second variation with smearing, +0.002 from removing the smearing and +0.009 from the dipolar fields between the atoms (without a sample's shape). Half the change in each element's spin–orbit energy is Y +0.004, Co +0.124, Ge −0.009. That splits what two elements cause together equally between them, and would add up to the first part if second order were exact.", "Orbital moments are means over a site's atoms, projected on orthogonalised (Löwdin) atomic orbitals, in second variation, and positive where parallel to the atom's spin.", "The dipolar part is summed over the spin density of the run without spin–orbit coupling. It leaves out each atom's field on itself, taking an atom to be all the points that lie nearest to it. With touching spheres as the atoms, it would be +0.008 meV per magnetic atom, in place of +0.009.", "In its projected form, r²SCAN sees the spin density only along the direction that is being tested, so a tilt of the spins away from that direction has no exchange field.", "The finest k-mesh has 2,400 points. The directions' energies are summed on it by tetrahedra, which have no smearing but converge more slowly with the k-mesh. The density, the spin and orbital moments and the elements' shares have a Gaussian smearing of 0.1 eV. The PAW data and the cutoff, of 561 eV, are the defaults of the DFT code.", "The remaining notes are on the crystal's structure and ground state.", "In its magnetic order, a distortion strains the crystal by up to 1.1%, which is averaged out in the structure that is given."]}, "run_times": {"this_property": ["r²SCAN single point (10 atoms, 300 k-points, spin-polarised): 33 s on 4 vCPUs (Intel Xeon).", "NumPy and SciPy, dipolar sum over the spin density: 8 s on 4 vCPUs (Intel Xeon).", "r²SCAN single point with force-theorem magnetic anisotropy, continued from the converged state (10 atoms, 300 k-points, 2,400-point k-mesh for the non-self-consistent bands, spin-polarised): 6.3 min on 4 vCPUs (Intel Xeon).", "Together these used 28 vCPU-minutes."]}}